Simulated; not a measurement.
{"formula": "MnPt2Cu", "space_group": "P4/mmm", "property": "electric field gradients and quadrupole couplings", "method": {"name": "r²SCAN", "program": "dft", "known_error": "These runs use the DFT code's usual PAW data, as the ground state did."}, "notes": ["The gradients are for atoms at rest. Vzz is the tensor's principal value of largest size. A coupling is the size of eQVzz/h, for the isotope's tabulated quadrupole moment Q (Stone, IAEA, INDC(NDS)-0833, 2021).", "Spin–orbit coupling is left out, which can move the gradients at and beside Pt. In our tests it moved some heavy elements' by next to nothing, and Bi's in Bi₂Se₃ by over half.", "We haven't compared a gradient at Pt with measurement, so the known error doesn't cover it.", "The remaining notes are on the crystal's structure and ground state.", "r²SCAN can give a metal moments that are too large, or that the real one lacks, and can choose the wrong order."], "caution": "Some of these results are doubtful; see the notes after them.", "structure": {"cell": {"a": 3.932, "c": 3.646}, "sites": [["Mn", "1a", 0, 0, 0], ["Pt", "2e", 0, 0.5, 0.5], ["Cu", "1c", 0.5, 0.5, 0]], "relaxed_in": "r²SCAN", "starting_structure": "a calculated one from the Open Quantum Materials Database"}, "values": {"sites": {"Mn": {"Vzz_1e21_V_per_m2": -1.75, "asymmetry": 0.49, "isotope": "55Mn", "quadrupole_coupling_size_MHz": 14.0, "highest_NQR_line_MHz": 4.02}, "Pt": {"Vzz_1e21_V_per_m2": 10.7, "asymmetry": 0.35, "Vzz_axis": "along c"}, "Cu": {"Vzz_1e21_V_per_m2": -1.51, "asymmetry": 0.17, "isotope": "63Cu", "quadrupole_coupling_size_MHz": 8.03, "highest_NQR_line_MHz": 4.03}}}, "ground_state": {"method": "r²SCAN", "program": "dft", "energy_above_hull_meV_per_atom": 0, "magnetic_order": "antiferromagnetic"}, "notes_on_the_results": {"notes": ["By Löwdin's projections in the DFT code, Pt's d orbitals hold 9.14 electrons, and dxy + dx²−y² − (dxz + dyz)/2 − dz² is −0.11, with z along the axis of Vzz. These counts move charge from anions to cations, so they compare only between sites with like neighbours, and to about 0.03 electron. A positive imbalance makes Vzz more positive, but uneven p orbitals, which aren't counted, often outweigh it.", "The gradient at Pt is what is left of large parts that cancel.", "At Mn and Cu, a coarser mesh of k-points may change the gradient by up to a quarter, or by 0.04 × 10²¹ V/m² where it is small.", "The gradients are those of the magnetic state, whose order, uneven filling of the orbitals or slight distortion can give a site a gradient or an asymmetry that the structure's symmetry forbids. Where it makes a site's atoms differ, the largest is given. Vzz runs from +9.2 to +10.7 at Pt. An NQR line leaves out the hyperfine field of that order, which would split it.", "The remaining notes are on the crystal's structure and ground state.", "Learned potentials relaxed some other structures of this formula and put them higher, and DFT didn't calculate them, so one may still be lower."]}, "run_times": {"this_property": ["r²SCAN single point with electric field gradients (8 atoms, 3,360 k-points, spin-polarised): 2.0 min on 16 vCPUs (Intel Xeon).", "r²SCAN single point with electric field gradients on a coarser k-mesh as a check (8 atoms, 1,680 k-points, spin-polarised): 78 s on 16 vCPUs (Intel Xeon).", "r²SCAN single point (8 atoms, 770 k-points, spin-polarised): 26 s on 16 vCPUs (AMD EPYC).", "Together these used 59 vCPU-minutes."]}}